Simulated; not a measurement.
{"series": "surface segregation, as the face changes (dopant: Ga; crystal: Ge; cover: none)", "what_changes": "the face", "about": "These values are gathered from the members' own records, and the series may have further members that aren't given here. A pair of members is compared in the methods that have both. The methods disagree on it if two put it in opposite orders, each by more than any stated margin, and it's otherwise too close to tell if one is within that margin. Signs are counted likewise. A percentage is null where the mean size is within the margin. Agreement between methods doesn't show that they're right.", "quantities": [{"quantity": "the segregation energy from a deep layer to the lowest site in the outermost layer of the atoms that it replaces, with any cover left in place, in eV", "methods_and_checks": ["Plane-wave PAW DFT on slabs in the DFT code, with no zero-point terms. The structures were relaxed with r²SCAN+rVV10, and any other method is a single point on those. This sort of step missed our check against measurements. Against 6 measured segregation enthalpies on Si(001) and Ge(001), r²SCAN+rVV10 was off by 0.29 eV on average (53% of their mean size), and too low in 4. On the same structures the error was 0.30 eV (53%) in HSE06-D3(BJ), 0.26 eV (47%) in rev-vdW-DF2, 0.28 eV (51%) in RPBE. Of 9 differences over 0.3 eV between those cases, r²SCAN+rVV10 had the right sign in 8, and was off by 0.39 eV (72%) on average. The references are all one laboratory's, from growth that may not have reached equilibrium, and no compound was checked. RPBE has no dispersion term, so can put a state that dispersion binds, as it does a large adsorbed molecule, far too high. The methods' agreement is therefore also counted without it. "], "members": [{"member": "(001)-2×1, in a cell of four dimers", "note": "Its own record lists a doubt.", "r²SCAN+rVV10": -0.32, "HSE06-D3(BJ)": -0.36, "rev-vdW-DF2": -0.29, "RPBE": -0.35}, {"member": "(111)-2×2 with adatoms", "note": "Its own record lists a doubt.", "r²SCAN+rVV10": -0.15, "HSE06-D3(BJ)": -0.23, "rev-vdW-DF2": -0.15, "RPBE": -0.2}], "agreement": {"margin": 0.03, "all methods but RPBE": {"on_each_member's_sign": {"agree": 2, "disagree": 0}, "on_each_pair's_order": {"agree": 1, "disagree": 0}}, "all methods": {"on_each_member's_sign": {"agree": 2, "disagree": 0}, "on_each_pair's_order": {"agree": 1, "disagree": 0}}, "HSE06-D3(BJ) against r²SCAN+rVV10": {"on_each_member's_sign": {"agree": 2, "disagree": 0}, "on_each_pair's_order": {"agree": 1, "disagree": 0}, "mean_difference": -0.06, "mean_absolute_difference_as_percent_of_the_mean_size": 25.5, "mean_absolute_difference_in_changes_between_members_as_percent_of_their_mean_size": 23.5}, "rev-vdW-DF2 against r²SCAN+rVV10": {"on_each_member's_sign": {"agree": 2, "disagree": 0}, "on_each_pair's_order": {"agree": 1, "disagree": 0}, "mean_difference": 0.015, "mean_absolute_difference_as_percent_of_the_mean_size": 6.4, "mean_absolute_difference_in_changes_between_members_as_percent_of_their_mean_size": 17.6}, "RPBE against r²SCAN+rVV10": {"on_each_member's_sign": {"agree": 2, "disagree": 0}, "on_each_pair's_order": {"agree": 1, "disagree": 0}, "mean_difference": -0.04, "mean_absolute_difference_as_percent_of_the_mean_size": 17.0, "mean_absolute_difference_in_changes_between_members_as_percent_of_their_mean_size": 11.8}}}, {"quantity": "the segregation energy from a deep layer to the lowest site in the second outermost layer of the atoms that it replaces, with any cover left in place, in eV", "methods_and_checks": ["Plane-wave PAW DFT on slabs in the DFT code, with no zero-point terms. The structures were relaxed with r²SCAN+rVV10, and any other method is a single point on those. This sort of step missed our check against measurements. Against 6 measured segregation enthalpies on Si(001) and Ge(001), r²SCAN+rVV10 was off by 0.29 eV on average (53% of their mean size), and too low in 4. On the same structures the error was 0.30 eV (53%) in HSE06-D3(BJ), 0.26 eV (47%) in rev-vdW-DF2, 0.28 eV (51%) in RPBE. Of 9 differences over 0.3 eV between those cases, r²SCAN+rVV10 had the right sign in 8, and was off by 0.39 eV (72%) on average. The references are all one laboratory's, from growth that may not have reached equilibrium, and no compound was checked. RPBE has no dispersion term, so can put a state that dispersion binds, as it does a large adsorbed molecule, far too high. The methods' agreement is therefore also counted without it. "], "members": [{"member": "(001)-2×1, in a cell of four dimers", "note": "Its own record lists a doubt.", "r²SCAN+rVV10": 0.05, "HSE06-D3(BJ)": 0.02, "rev-vdW-DF2": 0.04, "RPBE": 0.02}, {"member": "(111)-2×2 with adatoms", "note": "Its own record lists a doubt.", "r²SCAN+rVV10": -0.04, "HSE06-D3(BJ)": -0.28, "rev-vdW-DF2": 0.27, "RPBE": 0.23}], "agreement": {"margin": 0.03, "all methods but RPBE": {"on_each_member's_sign": {"agree": 0, "disagree": 1, "too_close_to_tell": 1}, "on_each_pair's_order": {"agree": 0, "disagree": 1}}, "all methods": {"on_each_member's_sign": {"agree": 0, "disagree": 1, "too_close_to_tell": 1}, "on_each_pair's_order": {"agree": 0, "disagree": 1}}, "HSE06-D3(BJ) against r²SCAN+rVV10": {"on_each_member's_sign": {"agree": 1, "disagree": 0, "too_close_to_tell": 1}, "on_each_pair's_order": {"agree": 1, "disagree": 0}, "mean_difference": -0.135, "mean_absolute_difference_as_percent_of_the_mean_size": 300.0, "mean_absolute_difference_in_changes_between_members_as_percent_of_their_mean_size": 233.3}, "rev-vdW-DF2 against r²SCAN+rVV10": {"on_each_member's_sign": {"agree": 1, "disagree": 1}, "on_each_pair's_order": {"agree": 0, "disagree": 1}, "mean_difference": 0.15, "mean_absolute_difference_as_percent_of_the_mean_size": 355.6, "mean_absolute_difference_in_changes_between_members_as_percent_of_their_mean_size": 355.6}, "RPBE against r²SCAN+rVV10": {"on_each_member's_sign": {"agree": 0, "disagree": 1, "too_close_to_tell": 1}, "on_each_pair's_order": {"agree": 0, "disagree": 1}, "mean_difference": 0.12, "mean_absolute_difference_as_percent_of_the_mean_size": 333.3, "mean_absolute_difference_in_changes_between_members_as_percent_of_their_mean_size": 333.3}}}]}